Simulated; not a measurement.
{"material": "monolayer h-BN on Ni(100)", "family": "monolayer boron nitride on conductors", "design": {"channel": "h-BN", "contact": "Ni", "face": "(100)"}, "system": "monolayer h-BN on Ni(100)", "channel": "h-BN", "contact": "Ni", "contact_structure": "fcc", "contact_face": "(100)", "method": "One unstrained sheet on a slab of the contact, relaxed in r²SCAN+rVV10 by our DFT code, with 0.1 eV of Gaussian smearing, from a structure that the learned potential PET-MAD had chosen and relaxed. The free sheet's HSE06 band edges, with spin–orbit shifts from r²SCAN in VASP, are placed by the electrostatic potential at the sheet's innermost atoms. The values are the cells' weighted mean.", "check_against_measurements": {"summary": "Against published spectra on nine clean conductors (graphite, and faces of Cu, Ni, Pt, Ir, Rh and Ru, such as those of Fernandez et al.), the hole barriers were all too low, by 0.49 eV on average. The change from one contact to another was 0.40 eV off (root mean square), against 0.93 for predicting no change, or 0.39 against 0.52 without Ni. Rh counts at the upper of its two bands, and Ru at an upper band that was read by eye from a figure of Brugger et al. (2008). With the value that they state, the change is 1.14 eV off, against 1.44. A tenth measured contact gave no result. The other properties, the metallic compounds and the layered conductors but graphite weren't compared. These figures are from single relaxations, with no second start close to the contact.", "properties": {"hole barrier": {"bar": "missed, with an error in a change of 1.14 eV if Ru counts at its source's own value, against a bar of 0.40 and 1.44 for predicting no change, though the least resolved change rests on the 0.40 eV that its upper band gives", "least_change_taken_as_resolved": "0.4 eV"}}}, "known_limit": "A grown sheet's large moiré, with its tightly and loosely bound regions, isn't represented. Free h-BN's calculated conduction edge lies at Γ and near the vacuum level, so it is probably a diffuse state outside the sheet, which a contact would move. It was shifted rigidly all the same. The barrier to the sheet's own band at K is about 0.5 eV higher. The relaxation finds one minimum, from a learned potential's choice, though the sheet may have both a close one and a distant one.", "limits": "This is an ideal, clean and static contact to an undoped sheet, unlike a metal that is evaporated straight onto one. The free sheet's edges are moved rigidly, which leaves out the contact's screening of the gap and the mixing of their states. Barriers read from transistors can be far lower. Only pure Fe, Co and Ni have spin, and no charge density wave is looked for. The sheet can shift one thin slab's work function by up to about 0.3 eV.", "caution": "Some of these results are doubtful; see the notes after them.", "definitions": "The electron barrier is the sheet's conduction edge less the Fermi level, and the hole barrier the Fermi level less its valence edge. The spacing is between the two facing planes of atoms. The work of separation parts the two without letting either relax.", "free_sheet": {"structure": "honeycomb", "lattice_A": [2.499, 2.499], "ionisation_energy_eV": 6.576, "electron_affinity_eV": 0.955}, "values": {"electron_barrier_eV": 2.192, "hole_barrier_eV": 3.429, "work_function_of_slab_underside_eV": 5.09, "vacuum_level_change_on_adding_sheet_eV": -1.55, "rigid_work_of_separation_J_per_m2": 0.68, "spacing_between_outer_planes_A": 2.623}, "cells": [{"contact_thickness": "5 planes", "contact_strains": [0.0198, -0.0365], "area_A2": 64.92, "weight": 0.5, "values": {"electron_barrier_eV": 2.196, "hole_barrier_eV": 3.425, "work_function_of_slab_underside_eV": 5.09, "vacuum_level_change_on_adding_sheet_eV": -1.545, "rigid_work_of_separation_J_per_m2": 0.676, "spacing_between_outer_planes_A": 2.618}, "largest_force_eV_per_A": 0.039, "structure_from_learned_potential": {"cell_A": [[-7.498, 0.0, 0.0], [2.499, -8.658, 0.0], [0.0, 0.0, 23.523]], "symbols": ["B", "N", "B", "N", "B", "N", "B", "N", "B", "N", "B", "N", "B", "N", "B", "N", "B", "N", "B", "N", "B", "N", "B", "N", "Ni", "Ni", "Ni", "Ni", "Ni", "Ni", "Ni", "Ni", "Ni", "Ni", "Ni", "Ni", "Ni", "Ni", "Ni", "Ni", "Ni", "Ni", "Ni", "Ni", "Ni", "Ni", "Ni", "Ni", "Ni", "Ni", "Ni", "Ni", "Ni", "Ni", "Ni", "Ni", "Ni", "Ni", "Ni", "Ni", "Ni", "Ni", "Ni", "Ni", "Ni", "Ni", "Ni", "Ni", "Ni", "Ni", "Ni", "Ni", "Ni", "Ni", "Ni", "Ni", "Ni", "Ni", "Ni"], "positions_A": [[-9.742, -6.605, 16.408], [-9.73, -5.163, 16.349], [-10.987, -4.466, 16.19], [-10.993, -3.027, 15.958], [-12.249, -2.278, 15.874], [-12.25, -0.818, 16.068], [-7.238, -6.629, 16.341], [-7.23, -5.199, 16.102], [-8.505, -4.471, 15.998], [-8.492, -2.997, 15.965], [-9.748, -2.255, 15.927], [-9.758, -0.838, 16.282], [-10.993, -0.106, 16.26], [-10.995, 1.322, 16.433], [-4.744, -6.607, 16.458], [-4.738, -5.168, 16.379], [-5.973, -4.471, 16.068], [-5.995, -3.008, 16.031], [-7.245, -2.261, 15.885], [-7.262, -0.799, 16.092], [-8.512, -0.098, 16.289], [-8.496, 1.326, 16.523], [-6.005, -0.076, 16.146], [-5.992, 1.334, 16.466], [0.825, -5.475, 14.051], [0.256, -7.848, 13.836], [0.028, -0.14, 14.067], [-0.744, -2.511, 13.973], [-1.424, -4.784, 13.808], [-2.026, -7.058, 13.817], [-2.866, -1.528, 13.816], [-3.614, -3.868, 13.969], [-4.342, -6.32, 13.916], [-5.08, -0.727, 14.028], [-5.9, -3.092, 14.034], [-5.139, -4.704, 12.262], [1.724, -7.069, 12.215], [-3.55, -7.92, 12.235], [-6.686, -1.598, 12.24], [0.128, -3.928, 12.192], [-0.544, -6.282, 12.156], [-1.411, -0.782, 12.181], [-2.168, -3.152, 12.144], [-2.9, -5.516, 12.171], [-3.745, 0.002, 12.153], [-4.445, -2.354, 12.198], [-3.636, -3.936, 10.443], [-4.317, -6.297, 10.443], [-2.045, -7.084, 10.443], [-5.226, -0.787, 10.443], [-5.908, -3.148, 10.443], [0.909, -5.51, 10.443], [0.0, 0.0, 10.443], [-0.682, -2.361, 10.443], [-1.363, -4.723, 10.443], [0.227, -7.871, 10.443], [-2.954, -1.574, 10.443], [-2.159, -3.148, 8.692], [-2.84, -5.51, 8.692], [-0.568, -6.297, 8.692], [-1.25, -8.658, 8.692], [-4.431, -2.361, 8.692], [-5.112, -4.723, 8.692], [-3.522, -7.871, 8.692], [-6.703, -1.574, 8.692], [0.114, -3.936, 8.692], [1.704, -7.084, 8.692], [-1.477, -0.787, 8.692], [-0.682, -2.361, 7.0], [-1.363, -4.723, 7.0], [0.909, -5.51, 7.0], [0.227, -7.871, 7.0], [-2.954, -1.574, 7.0], [-3.636, -3.936, 7.0], [-2.045, -7.084, 7.0], [-5.226, -0.787, 7.0], [-5.908, -3.148, 7.0], [-4.317, -6.297, 7.0], [0.0, 0.0, 7.0]]}, "structure_after_dft": {"cell_A": [[-7.498, 0.0, 0.0], [2.499, -8.658, 0.0], [0.0, 0.0, 23.523]], "symbols": ["B", "N", "B", "N", "B", "N", "B", "N", "B", "N", "B", "N", "B", "N", "B", "N", "B", "N", "B", "N", "B", "N", "B", "N", "Ni", "Ni", "Ni", "Ni", "Ni", "Ni", "Ni", "Ni", "Ni", "Ni", "Ni", "Ni", "Ni", "Ni", "Ni", "Ni", "Ni", "Ni", "Ni", "Ni", "Ni", "Ni", "Ni", "Ni", "Ni", "Ni", "Ni", "Ni", "Ni", "Ni", "Ni", "Ni", "Ni", "Ni", "Ni", "Ni", "Ni", "Ni", "Ni", "Ni", "Ni", "Ni", "Ni", "Ni", "Ni", "Ni", "Ni", "Ni", "Ni", "Ni", "Ni", "Ni", "Ni", "Ni", "Ni"], "positions_A": [[-9.842, -6.282, 16.671], [-9.835, -4.834, 16.671], [-11.09, -4.121, 16.593], [-11.088, -2.68, 16.462], [-12.325, -1.968, 16.243], [-12.346, -0.506, 16.268], [-7.344, -6.288, 16.689], [-7.341, -4.842, 16.607], [-8.591, -4.135, 16.449], [-8.592, -2.686, 16.204], [-9.849, -1.952, 16.312], [-9.846, -0.509, 16.461], [-11.091, 0.218, 16.473], [-11.097, 1.645, 16.687], [-4.846, -6.28, 16.691], [-4.841, -4.834, 16.709], [-6.086, -4.14, 16.471], [-6.079, -2.706, 16.179], [-7.34, -1.955, 16.026], [-7.354, -0.48, 16.176], [-8.604, 0.231, 16.425], [-8.593, 1.649, 16.706], [-6.097, 0.242, 16.317], [-6.095, 1.652, 16.642], [0.905, -5.503, 13.786], [0.227, -7.874, 13.757], [0.01, -0.043, 14.022], [-0.784, -2.479, 14.038], [-1.387, -4.768, 13.745], [-2.025, -7.046, 13.73], [-2.947, -1.581, 13.728], [-3.634, -3.94, 13.755], [-4.312, -6.302, 13.771], [-5.122, -0.681, 13.96], [-5.902, -3.093, 14.016], [-5.138, -4.698, 12.128], [1.725, -7.109, 12.129], [-3.537, -7.918, 12.149], [-6.709, -1.578, 12.208], [0.125, -3.89, 12.159], [-0.544, -6.286, 12.079], [-1.433, -0.801, 12.147], [-2.146, -3.144, 12.099], [-2.862, -5.517, 12.075], [-3.751, -0.003, 12.091], [-4.471, -2.353, 12.139], [-3.636, -3.936, 10.361], [-4.317, -6.297, 10.361], [-2.045, -7.084, 10.361], [-5.226, -0.787, 10.361], [-5.908, -3.148, 10.361], [0.909, -5.51, 10.361], [0.0, 0.0, 10.361], [-0.682, -2.361, 10.361], [-1.363, -4.723, 10.361], [0.227, -7.871, 10.361], [-2.954, -1.574, 10.361], [-2.159, -3.148, 8.589], [-2.84, -5.51, 8.589], [-0.568, -6.297, 8.589], [-1.25, -8.658, 8.589], [-4.431, -2.361, 8.589], [-5.112, -4.723, 8.589], [-3.522, -7.871, 8.589], [-6.703, -1.574, 8.589], [0.114, -3.936, 8.589], [1.704, -7.084, 8.589], [-1.477, -0.787, 8.589], [-0.682, -2.361, 6.895], [-1.363, -4.723, 6.895], [0.909, -5.51, 6.895], [0.227, -7.871, 6.895], [-2.954, -1.574, 6.895], [-3.636, -3.936, 6.895], [-2.045, -7.084, 6.895], [-5.226, -0.787, 6.895], [-5.908, -3.148, 6.895], [-4.317, -6.297, 6.895], [0.0, 0.0, 6.895]]}}, {"contact_thickness": "6 planes", "contact_strains": [0.0198, -0.0365], "area_A2": 64.92, "weight": 0.5, "values": {"electron_barrier_eV": 2.188, "hole_barrier_eV": 3.433, "work_function_of_slab_underside_eV": 5.09, "vacuum_level_change_on_adding_sheet_eV": -1.556, "rigid_work_of_separation_J_per_m2": 0.684, "spacing_between_outer_planes_A": 2.628}, "largest_force_eV_per_A": 0.092, "structure_from_learned_potential": {"cell_A": [[-7.498, 0.0, 0.0], [2.499, -8.658, 0.0], [0.0, 0.0, 25.275]], "symbols": ["B", "N", "B", "N", "B", "N", "B", "N", "B", "N", "B", "N", "B", "N", "B", "N", "B", "N", "B", "N", "B", "N", "B", "N", "Ni", "Ni", "Ni", "Ni", "Ni", "Ni", "Ni", "Ni", "Ni", "Ni", "Ni", "Ni", "Ni", "Ni", "Ni", "Ni", "Ni", "Ni", "Ni", "Ni", "Ni", "Ni", "Ni", "Ni", "Ni", "Ni", "Ni", "Ni", "Ni", "Ni", "Ni", "Ni", "Ni", "Ni", "Ni", "Ni", "Ni", "Ni", "Ni", "Ni", "Ni", "Ni", "Ni", "Ni", "Ni", "Ni", "Ni", "Ni", "Ni", "Ni", "Ni", "Ni", "Ni", "Ni", "Ni", "Ni", "Ni", "Ni", "Ni", "Ni", "Ni", "Ni", "Ni", "Ni", "Ni", "Ni"], "positions_A": [[-7.586, -14.275, 18.012], [-7.588, -12.846, 18.186], [-8.834, -12.115, 18.159], [-8.822, -10.673, 18.1], [-10.079, -9.976, 17.939], [-10.085, -8.537, 17.708], [-5.105, -14.266, 18.039], [-5.089, -12.843, 18.274], [-6.331, -12.139, 18.094], [-6.322, -10.709, 17.854], [-7.596, -9.981, 17.751], [-7.584, -8.507, 17.716], [-8.84, -7.765, 17.677], [-8.85, -6.348, 18.031], [-2.598, -14.244, 17.899], [-2.585, -12.834, 18.217], [-3.836, -12.118, 18.208], [-3.83, -10.679, 18.128], [-5.065, -9.981, 17.818], [-5.087, -8.518, 17.78], [-6.337, -7.771, 17.634], [-6.354, -6.309, 17.842], [-3.842, -7.788, 17.624], [-3.844, -6.328, 17.82], [0.936, -5.648, 15.815], [0.165, -8.02, 15.722], [0.007, 0.054, 15.783], [-0.767, -2.328, 15.798], [-1.336, -4.7, 15.582], [-1.957, -7.037, 15.564], [-3.016, -1.636, 15.557], [-3.616, -3.91, 15.565], [-4.172, -6.238, 15.776], [-5.204, -0.72, 15.718], [-5.931, -3.171, 15.667], [-5.141, -4.772, 13.984], [1.722, -7.108, 13.991], [-3.536, -7.865, 13.948], [-6.73, -1.555, 14.012], [0.135, -3.92, 13.965], [-0.501, -6.292, 13.929], [-1.463, -0.779, 13.941], [-2.135, -3.133, 13.904], [-2.836, -5.508, 13.902], [-3.759, -0.004, 13.893], [-4.492, -2.368, 13.92], [-3.636, -3.936, 12.192], [-4.317, -6.297, 12.192], [-2.045, -7.084, 12.192], [-5.226, -0.787, 12.192], [-5.908, -3.148, 12.192], [0.909, -5.51, 12.192], [0.0, 0.0, 12.192], [-0.682, -2.361, 12.192], [-1.363, -4.723, 12.192], [0.227, -7.871, 12.192], [-2.954, -1.574, 12.192], [-2.159, -3.148, 10.442], [-2.84, -5.51, 10.442], [-0.568, -6.297, 10.442], [-1.25, -8.658, 10.442], [-4.431, -2.361, 10.442], [-5.112, -4.723, 10.442], [-3.522, -7.871, 10.442], [-6.703, -1.574, 10.442], [0.114, -3.936, 10.442], [1.704, -7.084, 10.442], [-1.477, -0.787, 10.442], [-0.682, -2.361, 8.692], [-1.363, -4.723, 8.692], [0.909, -5.51, 8.692], [0.227, -7.871, 8.692], [-2.954, -1.574, 8.692], [-3.636, -3.936, 8.692], [-2.045, -7.084, 8.692], [-5.226, -0.787, 8.692], [-5.908, -3.148, 8.692], [-4.317, -6.297, 8.692], [0.0, 0.0, 8.692], [-6.703, -1.574, 7.0], [0.114, -3.936, 7.0], [-5.112, -4.723, 7.0], [1.704, -7.084, 7.0], [-1.477, -0.787, 7.0], [-2.159, -3.148, 7.0], [-0.568, -6.297, 7.0], [-1.25, -8.658, 7.0], [-4.431, -2.361, 7.0], [-2.84, -5.51, 7.0], [-3.522, -7.871, 7.0]]}, "structure_after_dft": {"cell_A": [[-7.498, 0.0, 0.0], [2.499, -8.658, 0.0], [0.0, 0.0, 25.275]], "symbols": ["B", "N", "B", "N", "B", "N", "B", "N", "B", "N", "B", "N", "B", "N", "B", "N", "B", "N", "B", "N", "B", "N", "B", "N", "Ni", "Ni", "Ni", "Ni", "Ni", "Ni", "Ni", "Ni", "Ni", "Ni", "Ni", "Ni", "Ni", "Ni", "Ni", "Ni", "Ni", "Ni", "Ni", "Ni", "Ni", "Ni", "Ni", "Ni", "Ni", "Ni", "Ni", "Ni", "Ni", "Ni", "Ni", "Ni", "Ni", "Ni", "Ni", "Ni", "Ni", "Ni", "Ni", "Ni", "Ni", "Ni", "Ni", "Ni", "Ni", "Ni", "Ni", "Ni", "Ni", "Ni", "Ni", "Ni", "Ni", "Ni", "Ni", "Ni", "Ni", "Ni", "Ni", "Ni", "Ni", "Ni", "Ni", "Ni", "Ni", "Ni"], "positions_A": [[-7.647, -14.059, 18.236], [-7.652, -12.631, 18.443], [-8.898, -11.901, 18.43], [-8.891, -10.452, 18.422], [-10.146, -9.74, 18.342], [-10.145, -8.298, 18.219], [-5.16, -14.048, 18.202], [-5.149, -12.628, 18.475], [-6.399, -11.906, 18.443], [-6.397, -10.459, 18.352], [-7.647, -9.753, 18.197], [-7.65, -8.302, 17.957], [-8.906, -7.57, 18.079], [-8.902, -6.128, 18.232], [-2.654, -14.035, 18.09], [-2.65, -12.625, 18.415], [-3.901, -11.9, 18.455], [-3.898, -10.454, 18.452], [-5.142, -9.759, 18.213], [-5.134, -8.321, 17.921], [-6.397, -7.571, 17.781], [-6.41, -6.097, 17.95], [-3.882, -7.584, 18.0], [-3.904, -6.122, 18.028], [0.92, -5.562, 15.752], [0.134, -8.022, 15.795], [0.015, 0.038, 15.778], [-0.682, -2.364, 15.526], [-1.364, -4.732, 15.508], [-2.025, -7.096, 15.474], [-2.98, -1.636, 15.494], [-3.618, -3.909, 15.482], [-4.202, -6.207, 15.719], [-5.22, -0.802, 15.494], [-5.9, -3.158, 15.517], [-5.126, -4.779, 13.899], [1.703, -7.102, 13.962], [-3.558, -7.87, 13.89], [-6.726, -1.556, 13.874], [0.136, -3.966, 13.881], [-0.52, -6.314, 13.892], [-1.463, -0.75, 13.911], [-2.133, -3.146, 13.83], [-2.84, -5.522, 13.843], [-3.732, 0.001, 13.849], [-4.452, -2.372, 13.822], [-3.636, -3.936, 12.114], [-4.317, -6.297, 12.114], [-2.045, -7.084, 12.114], [-5.226, -0.787, 12.114], [-5.908, -3.148, 12.114], [0.909, -5.51, 12.114], [0.0, 0.0, 12.114], [-0.682, -2.361, 12.114], [-1.363, -4.723, 12.114], [0.227, -7.871, 12.114], [-2.954, -1.574, 12.114], [-2.159, -3.148, 10.359], [-2.84, -5.51, 10.359], [-0.568, -6.297, 10.359], [-1.25, -8.658, 10.359], [-4.431, -2.361, 10.359], [-5.112, -4.723, 10.359], [-3.522, -7.871, 10.359], [-6.703, -1.574, 10.359], [0.114, -3.936, 10.359], [1.704, -7.084, 10.359], [-1.477, -0.787, 10.359], [-0.682, -2.361, 8.591], [-1.363, -4.723, 8.591], [0.909, -5.51, 8.591], [0.227, -7.871, 8.591], [-2.954, -1.574, 8.591], [-3.636, -3.936, 8.591], [-2.045, -7.084, 8.591], [-5.226, -0.787, 8.591], [-5.908, -3.148, 8.591], [-4.317, -6.297, 8.591], [0.0, 0.0, 8.591], [-6.703, -1.574, 6.896], [0.114, -3.936, 6.896], [-5.112, -4.723, 6.896], [1.704, -7.084, 6.896], [-1.477, -0.787, 6.896], [-2.159, -3.148, 6.896], [-0.568, -6.297, 6.896], [-1.25, -8.658, 6.896], [-4.431, -2.361, 6.896], [-2.84, -5.51, 6.896], [-3.522, -7.871, 6.896]]}}], "notes_on_the_results": {"notes": ["in the first cell, the atoms of the sheet's lowest plane differ in height by 0.7 Å, so the barriers are means over unlike places", "in the second cell, the atoms of the sheet's lowest plane differ in height by 0.7 Å, so the barriers are means over unlike places"]}, "run_times": ["starting structure from the learned potential PET-MAD, 2 runs (79 to 90 atoms): 125 to 127 s each on 16 vCPUs (AMD EPYC).", "r²SCAN+rVV10 relaxation in our DFT code, 2 runs (79 to 90 atoms): 2,013 to 5,457 s each on 60 vCPUs (AMD EPYC).", "r²SCAN+rVV10 single point in our DFT code, 2 runs (79 to 90 atoms): 939 to 3,087 s each on 60 vCPUs (AMD EPYC).", "r²SCAN+rVV10 single points on the whole and its two parts in our DFT code, 2 runs (79 to 90 atoms): 1,268 to 1,448 s each on 60 vCPUs (AMD EPYC)."]}